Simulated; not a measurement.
{"formula": "YCd3", "space_group": "Cmcm", "property": "Bader charges", "method": {"name": "r²SCAN, with Bader's analysis of the density", "program": "our DFT code", "known_error": "In our tests on over 100 crystals, our DFT code's and VASP's mean charges of an element differed by 0.01 e in the median, and by about 0.3 e at most, in perchlorates, where our DFT code's match a calculation with all the electrons."}, "notes": ["Sites are numbered by element in the order of the structure's list, and are given only where an element's atoms differ by 0.05 e or more.", "A Bader charge is not an oxidation state: in a salt it's usually smaller, and in an alloy it also counts how the atoms share the space.", "Our own script averages the atoms' charges, and gives any maximum of the density on a bond between two like atoms of a non-metal or metalloid to those atoms.", "Electrons between the atoms, as in an electride, count as an atom's unless the density has a maximum there."], "values": {"mean_charges_e": {"Y": 1.55, "Cd": -0.52}, "charges_of_unlike_sites_e": {"Cd1": -0.4, "Cd2": -0.58}, "mean_basin_volumes_Å3": {"Y": 17.6, "Cd": 25.2}}, "structure": {"cell": {"a": 7.044, "b": 10.934, "c": 4.845}, "sites": [["Y", "4c", 0, 0.1389, 0.25], ["Cd", "4c", 0, 0.6732, 0.25], ["Cd", "8g", 0.2153, 0.4076, 0.25]], "relaxed_in": "r²SCAN", "starting_structure": "a measured one from the Crystallography Open Database"}, "ground_state": {"method": "r²SCAN", "program": "our DFT code", "energy_above_hull_meV_per_atom": 0, "magnetic_order": "none"}, "run_times": {"this_property": ["Our DFT code, r²SCAN single point with Bader charges (8 atoms, 480 k-points): 33 s on 4 vCPUs (AMD EPYC)."]}}